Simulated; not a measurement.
{"formula": "Cu(NO3)2·6H2O", "space_group": "P-1", "property": "orbital make-up of the electronic states", "method": {"name": "r²SCAN+U+rVV10 (U = 3 eV on Cu), with Löwdin's projections of the states", "program": "our DFT code", "known_error": "In our tests on eleven compounds of Cr to Ni, VASP's U, which acts on other orbitals than our DFT code's, gave the d states 1 to 9 points more of the valence edge, in one made the lowest empty state another band's, and moved the d states' centre up by up to 0.4 eV and the anion's p down by up to 0.6 in the five where those were compared, while another choice of orbitals often changes a share by 10 to 60% of itself."}, "notes": ["Our DFT code projects the states on free atoms' orbitals, made orthogonal by Löwdin's method, and our own script averages over energy, so counts and shares are approximate.", "A shell's centre is the mean energy of the middle 80% of its filled states, over all its element's atoms, and its marks are the means around their 10% and 90% points. Its count includes its share of the bonds, so a formally empty shell has one too.", "What a shell has below the lowest energy that is counted, as in the 2s bands of N, O and F, is left out, so its count can be short.", "Energies are from the valence-band top, and states are counted down to −12 eV. A shell may have gaps between its marks, so its centre is a mean and needn't be a level. Weight in a distant band can pull a mark far out, and the centre too.", "The U lowers the filled states of the shell that it acts on and raises the empty ones, so these figures depend on its size.", "The shares of the highest filled and the lowest empty state are means over any states that are degenerate with them. Those within 0.3 eV can differ, since a flatter band nearby can outweigh that state.", "The rest of the states lies in shells that aren't named, such as most elements' outer s, or in no orbital, as between the atoms. Most metals' empty p shells aren't projected on, so their neighbours' counts and shares take in part of that weight.", "The remaining notes are on the crystal's structure and ground state.", "In our tests on ten oxides and oxychlorides of divalent Cu, the gap in r²SCAN with a U missed measured ones by 0.4 eV on average, and was from 1.0 too narrow to 0.4 too wide.", "r²SCAN+U+rVV10 can choose the wrong magnetic order, or give one to a crystal that really has none."], "caution": "The crystal's structure or ground state is in some doubt; see the notes after the results.", "structure": {"cell": {"a": 5.735, "b": 7.524, "c": 10.969, "alpha": 106.71, "beta": 95.24, "gamma": 98.89}, "sites": [["N", "2i", 0.0586, 0.2611, 0.3875], ["N", "2i", 0.2711, 0.0511, 0.1268], ["H", "2i", 0.1083, 0.7088, 0.3955], ["H", "2i", 0.1138, 0.1524, 0.884], ["H", "2i", 0.117, 0.8789, 0.3416], ["H", "2i", 0.1691, 0.6011, 0.1866], ["H", "2i", 0.2177, 0.3974, 0.1256], ["H", "2i", 0.2659, 0.5602, 0.9829], ["H", "2i", 0.3099, 0.6018, 0.6423], ["H", "2i", 0.3195, 0.0168, 0.628], ["H", "2i", 0.3607, 0.6873, 0.8975], ["H", "2i", 0.3556, 0.1567, 0.5484], ["H", "2i", 0.3635, 0.0833, 0.8709], ["H", "2i", 0.4358, 0.4533, 0.3624], ["Cu", "2i", 0.3505, 0.3545, 0.7687], ["O", "2i", 0.0497, 0.7454, 0.3227], ["O", "2i", 0.1612, 0.7855, 0.6079], ["O", "2i", 0.1347, 0.4193, 0.3782], ["O", "2i", 0.1289, 0.1595, 0.1243], ["O", "2i", 0.197, 0.8836, 0.1209], ["O", "2i", 0.1965, 0.1488, 0.3926], ["O", "2i", 0.2603, 0.5675, 0.8937], ["O", "2i", 0.2842, 0.1929, 0.8798], ["O", "2i", 0.2699, 0.5304, 0.1314], ["O", "2i", 0.3968, 0.4998, 0.6431], ["O", "2i", 0.4162, 0.137, 0.6288], ["O", "2i", 0.5065, 0.8917, 0.8636]], "relaxed_in": "r²SCAN+U+rVV10 (U = 3 eV on Cu)", "starting_structure": "a calculated one from the Materials Project"}, "values": {"filled_shells": {"N 2p": {"electrons_per_atom": 1.8, "centre_eV": -7.78, "lower_mark_eV": -8.5, "upper_mark_eV": -6.8}, "H 1s": {"electrons_per_atom": 0.4, "centre_eV": -7.22, "lower_mark_eV": -8.9, "upper_mark_eV": -4.2}, "Cu 3d": {"electrons_per_atom": 9.2, "centre_eV": -3.03, "lower_mark_eV": -5.4, "upper_mark_eV": -0.9}, "O 2p": {"electrons_per_atom": 4.8, "centre_eV": -3.72, "lower_mark_eV": -8.0, "upper_mark_eV": -0.8}}, "shares_within_0.3_eV_of_the_valence_band_top_percent": {"O 2p": 83, "Cu 3d": 15, "the rest": 2}, "shares_within_0.3_eV_of_the_conduction_band_bottom_percent": {"Cu 3d": 74, "O 2p": 20, "the rest": 5}, "shares_of_the_highest_filled_state_percent": {"O 2p": 68, "Cu 3d": 29, "the rest": 2}, "shares_of_the_lowest_empty_state_percent": {"Cu 3d": 74, "O 2p": 20, "H 1s": 1, "the rest": 5}}, "ground_state": {"method": "r²SCAN+U+rVV10", "program": "our DFT code", "energy_above_hull_meV_per_atom": 0, "magnetic_order": "antiferromagnetic", "kind_of_order_is_decided_in_this_method": false}, "notes_on_the_results": {"notes": ["The remaining notes are on the crystal's structure and ground state.", "The magnetic order is undecided, since the lowest states are too close to rank with confidence.", "The electrons with a U may settle in several states, and this is the lowest that a search found in this cell."]}, "run_times": {"this_property": ["Our DFT code, r²SCAN+U+rVV10 single point with density of states (54 atoms, 60 k-points, 480-point k-mesh for the density of states, spin-polarised): 7.9 min on 16 vCPUs (AMD EPYC)."]}}